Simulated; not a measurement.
{"formula": "C3H6BiI2NS2", "space_group": "C2/c", "property": "spin–orbit splittings at the band edges", "method": {"name": "r²SCAN with spin–orbit coupling", "program": "dft", "known_error": "In our tests on 11 semiconductors with no atom heavier than tellurium, r²SCAN's split-off energies were typically 5% under the measured ones (in Carrier and Wei, arXiv:cond-mat/0403409), while its gaps are usually too narrow, and its spin splittings have had only one test against measurement (Sakano et al., arXiv:1205.3005)."}, "notes": ["The bands, and so the gap, were made self-consistent with spin–orbit coupling, with no atom moved.", "The crystal has an inversion, which with time reversal keeps every level twofold, so no band's spins are split.", "Coordinates of k are in the reciprocal axes of the conventional cell.", "The remaining notes are on the crystal's structure and ground state.", "Without spin–orbit coupling, the gap in r²SCAN+rVV10 of a compound of Pb, Bi or Po can be far wider than the real one, as it is in PbTe and Bi₂Te₃.", "With spin–orbit coupling a gap in r²SCAN+rVV10 is usually too narrow, so it needn't be nearer the real one than the gap without."], "caution": "The crystal's structure or ground state is in some doubt; see the notes after the results.", "values": {"r²SCAN_gap_without_the_coupling_eV": 2.92, "r²SCAN_gap_with_the_coupling_eV": 2.14, "valence_top_at": "near k = (0.83, 0, −0.33)", "conduction_bottom_at": "near k = (0.42, 0.42, 0.17)", "valence_spin_splitting_meV": 0, "valence_spin_splitting_coefficient_α_eV_Å": 0, "conduction_spin_splitting_meV": 0, "conduction_spin_splitting_coefficient_α_eV_Å": 0}, "structure": {"cell": {"a": 23.855, "b": 11.144, "c": 8.033, "beta": 92.84}, "sites": [["N", "8f", 0.1586, 0.0087, 0.2661], ["H", "8f", 0.096, 0.1241, 0.7773], ["H", "8f", 0.1086, 0.0716, 0.5738], ["H", "8f", 0.1581, 0.1673, 0.6802], ["H", "8f", 0.224, 0.0583, 0.4372], ["H", "8f", 0.1995, 0.0927, 0.9527], ["H", "8f", 0.2421, -0.0507, 0.288], ["Bi", "8f", 0.0904, 0.375, 0.187], ["C", "8f", 0.1283, 0.0945, 0.6946], ["C", "8f", 0.1399, 0.1195, 0.2406], ["C", "8f", 0.2091, 0.02, 0.8675], ["S", "8f", 0.0769, 0.1418, 0.1297], ["S", "8f", 0.1764, 0.2438, 0.3164], ["I", "8f", 0.0331, 0.3357, 0.5218], ["I", "8f", 0.1623, 0.4111, 0.8813]], "relaxed_in": "r²SCAN+rVV10", "starting_structure": "a measured one from the Crystallography Open Database"}, "ground_state": {"method": "r²SCAN+rVV10", "program": "dft", "energy_above_hull_meV_per_atom": 146, "magnetic_order": "none"}, "notes_on_the_results": {"notes": ["Without the coupling, neither edge is a threefold level that lies clear of the other bands, so no split-off energy is given.", "The remaining notes are on the crystal's structure and ground state.", "The ground state's band edges weren't searched for again with spin–orbit coupling, so its gap with that may be too wide."]}, "run_times": {"this_property": ["r²SCAN single point, 2 runs (60 atoms): 8 s (9 k-points) and 20 s (48 k-points) on 16 vCPUs (AMD EPYC).", "r²SCAN single point with band energies, 3 runs (60 atoms, 9 k-points): from 15 s (bands at 10 k-points) to 38 s (bands at 52 k-points) on 16 vCPUs (AMD EPYC), summing to 79 s.", "r²SCAN+SOC single point with band energies (60 atoms, 9 k-points, with a search for the band edges over many further k-points): 94 s on 16 vCPUs (AMD EPYC).", "Together these used 54 vCPU-minutes."]}}